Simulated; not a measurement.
{"formula": "As2TeSe2", "space_group": "C2/m", "property": "point defect", "of": {"defect": "F on Te's site"}, "method": {"name": "r²SCAN+rVV10 supercell at one k-point, searched from several starting structures in PBEsol, corrected for its size, and set against HSE06's band edges, with the energies from a larger supercell of 100 atoms at four k-points", "program": "VASP 6.6.1, with our DFT code for the band edges and the permittivity, and pydefect 0.10.1 for the correction", "known_error": "Twenty donors' levels were 0.15 eV from measured ones on average, but the seven deeper than 0.1 eV were 0.4 off and the worst 1.4; formation energies were 0.5 eV off for Schottky and Frenkel pairs, nearly all in halides, and a like calculation of neutral oxygen vacancies was 0.8 eV off; those tests had no larger supercell."}, "notes": ["Charges from +1 to −1 were calculated, in a supercell of 50 atoms whose images lie 9.5 Å apart. There, at one mean-value k-point, away from Γ, VASP relaxed eleven defect structures with PBEsol, and then, with r²SCAN+rVV10, the best at each charge that the defect held. A relaxation stops, often at its first step in the second functional, once it is predicted to gain under 4 meV more in the first or 8 meV in the second, and that gain is counted. One that runs out of steps may have up to 50 meV left. The size correction (after Kumagai and Oba) uses a static permittivity of 16 to 173 by axis.", "F₂ is taken as no richer than at 1000 K and 1 bar, and all else is at 0 K.", "Only the nearest neighbours are listed, so longer bonds may be left out.", "The remaining notes are on the crystal's structure and ground state.", "Without spin–orbit coupling, a narrow gap in r²SCAN+rVV10 of a compound of Sb, Te, Hg or Tl can be too wide as well as too narrow."], "structure": {"cell": {"a": 14.327, "b": 3.842, "c": 9.507, "beta": 94.86}, "sites": [["As", "4i", 0.1178, 0, 0.4333], ["As", "4i", 0.2952, 0, 0.8632], ["Te", "4i", 0.4738, 0, 0.7213], ["Se", "4i", 0.1373, 0, 0.9653], ["Se", "4i", 0.2662, 0, 0.3298]], "relaxed_in": "r²SCAN+rVV10", "starting_structure": "a calculated one, made by putting other elements into a structure from the Materials Project or the Crystallography Open Database and relaxing it with the learned potential PET-OMat"}, "values": {"host_band_gap_eV": 1.0, "stable_charges": [1, -1], "transition_levels": [{"charges": "+1/-1", "above_valence_band_eV": 0.69, "below_conduction_band_eV": 0.31}], "formation_energy_with_fermi_level_at_valence_band_top_eV": {"+1": 0.56, "0": 1.36, "-1": 1.94}, "formation_energy_with_fermi_level_in_mid_gap_eV": 1.06, "growth_for_these_energies": {"favours_the_defect": "most", "chemical_potentials_from_elements_at_0_K_eV": {"F": -3.06, "Te": -0.01}, "in_equilibrium_with": ["elemental As", "solid As₂Te₃ from the Materials Project", "solid AsF₃ from the Materials Project"]}}, "ground_state": {"method": "r²SCAN+rVV10", "program": "our DFT code", "energy_above_hull_meV_per_atom": 2, "magnetic_order": "none"}, "notes_on_the_results": {"notes": ["Aligned by the mean electrostatic potential, HSE06's valence-band top lies 0.13 eV below r²SCAN+rVV10's, and its conduction-band bottom 0.15 eV above r²SCAN+rVV10's, whose gap is 0.71 eV with the supercell's settings. These values leave out spin–orbit coupling, which narrows the ground state's gap by 0.06 eV. Unless it is said below, a deep level stays put while those edges move, so its depth changes by that edge's shift.", "With r²SCAN+rVV10, VASP also relaxed the states that the first supercell counted, and that come within 1 eV of being stable, in a larger supercell, of 100 atoms whose images lie 14.3 Å apart, and corrected them likewise. That changed their energies by +0.11 eV at +1, −0.18 eV at 0 and +0.32 eV at −1. Those relaxations had one k-point, and the energies are from a last single point on a shifted 2×2×2 mesh, which is four k-points. In the first supercell the perfect crystal's atoms relaxed by 0.20 Å (root mean square) from the structure that gives its band edges, and in the larger by only 0.01 Å. So the first move is taken to be an artefact of that cell's one k-point, and those changes include undoing it. The search for the defect's site and structures, and for the charges that it holds, was made in the first cell, so a lower site or state may have been missed, and the bond lengths that are given here are rough. The results include those changes, while the structures and the energy of any state that wasn't run there are the first cell's. Counting from the valence-band top, the first cell alone gave (+1/−1) at 0.58 eV. A still larger cell might move (+1/−1) and the formation energy by up to as much again, either way.", "The structure changes from the first supercell to the larger, by about 0.4 Å at a charge of +1, 1.1 Å at a charge of 0 and 0.3 Å at a charge of −1. That is partly because the crystal's own move is undone. The energy at such a charge is the larger cell's, while any structure that is described for it is the first cell's, which a larger crystal may not have.", "The level (+1/−1) takes more than one electron at once (negative U), and there the charge 0 lies 0.11 eV higher.", "At a charge of +1, it has 2 As at 1.81 to 2.92 Å, where Te had 3 As at 2.69 to 2.99 Å (of which 1 As is now 3.17 Å away), and lies 1.2 Å off the site, and one As atom has moved 1.0 Å away from the defect's site. At a charge of −1, it has 2 As at 1.81 to 2.96 Å, where Te had 3 As at 2.69 to 2.99 Å (of which 1 As is now 3.30 Å away), and lies 0.6 Å off the site, and one As atom has moved 1.2 Å towards the defect's site.", "These energies put the crystal 2 meV per atom above its competing phases of other formulas, which is within the functional's error, so it is taken as level with them, which narrows the chemical potentials' range or fixes them.", "No figures are given for its capture of a hole at a charge of −1, since the atoms' relaxation between the two charges was calculated only in the first supercell, whose k-point can distort them falsely."]}, "run_times": {"this_property": ["Our DFT code, r²SCAN single point, 2 runs (10 atoms): 8 s (40 k-points) and 13 s (144 k-points) on 4 vCPUs (AMD EPYC).", "Our DFT code, r²SCAN single point with band energies (10 atoms, 108 k-points, bands at 158 k-points): 12 s on 16 vCPUs (AMD EPYC).", "Our DFT code, r²SCAN single point with band energies, 4 runs (10 atoms): from 11 s (108 k-points, bands at 11 k-points) to 17 s (80 k-points, bands at 4 k-points) on 4 vCPUs (AMD EPYC), summing to 56 s.", "Our DFT code, HSE06 single point with band energies (10 atoms, 60 k-points, bands at 8 k-points): 3.5 min on 16 vCPUs (AMD EPYC).", "Our DFT code, r²SCAN DFPT Γ-point phonons, permittivity and Born charges with their ground state (10 atoms, 108 k-points, further k-points of its own for the field's response): 2.0 min on 16 vCPUs (AMD EPYC).", "Our DFT code, r²SCAN DFPT Γ-point phonons with their ground state (10 atoms, 432 k-points): 2.4 min on 16 vCPUs (AMD EPYC).", "pydefect, finite-size charge corrections, 13 runs: 3 to 4 s each on 4 vCPUs, summing to 42 s.", "Its runs, timed or not, include those on the perfect crystal, and any on an element, but not those behind its hull of competing phases."]}}